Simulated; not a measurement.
{"material": "amorphous SiO₂/largely crystalline HfO₂ with an oxide layer of 50% Ga and 50% Yb", "family": "dipole layers between amorphous silica and largely crystalline hafnia", "design": {"dopant": "Ga", "codopant": "Yb", "share": 50}, "added_cations_1e14_per_cm2": {"Ga": 3.63, "Yb": 3.63}, "method": "Learned potentials made this structure. NEP89 quenched the two films, and PET-MAD relaxed them, and then, with every mass set to 25 u, melted the middle of the stack at 5000 K, held it at 3200 K for 4.5 ps, cooled it to 1400 K in 9 ps and then to 100 K, and relaxed it. r²SCAN in VASP at 420 eV (PAW, Γ point, dipole correction) then relaxed it for up to 12 steps, towards 0.12 eV/Å. Atoms tagged 0 stayed where the potentials put them, and those tagged 2 moved as one body. A threshold shift is the vacuum step of a blank, which is the same stack with a layer of HfO₂, less this stack's. The learned potential is poor for open 4f shells, so it melted Lu in place of Yb, and only the DFT relaxation tells the two apart. There Yb is trivalent, with its 4f electrons held in the core, so their levels are left out of the gap. Our DFT code has no PAW file of Eu, Gd or Yb with 4f in the core, so VASP calculated these cells. The undoped ones are our DFT code's.", "check_against_measurements": "This method missed its check: for six elements, differences between mean shifts were 0.32 V off, where 0.25 was allowed and predicting no change gives 0.44. That supports a large change's direction, and not its size. The other quantities are unchecked. No measured shift was compared for Ga. No measured shift was compared for Yb.", "limits": "There is no silicon channel, gate metal or fixed charge, and the layer was put at the interface by hand. The potentials have no explicit long-range electrostatics. PET-MAD's energies favour large dipoles more than r²SCAN's do, so it probably exaggerates differences between layers. The slab's free faces can set its gap. The melt's height is fixed by an assumed volume for each oxide, which the added thickness mostly repeats.", "note": "This is one small glass. Its step scatters from glass to glass by 0.6 to 1.2 V, depending on the layer, so only the mean of many is a prediction. A state's shares are of its weight inside VASP's PAW spheres, and another division would give other shares.", "zero_of_the_shifts": "The blank only adds HfO₂ to HfO₂, which should shift nothing, yet its vacuum step lies 0.26 ± 0.05 V from that of the stack with no layer, for an unknown cause. So the zero of these shifts is unsure by about that much, and those from the blank were mostly more negative than the measured ones.", "threshold_shift_of_all_cells_V": {"mean": 0.029, "standard_error": 0.077, "cells": 128, "mean_from_the_stack_with_no_layer": 0.294}, "r2SCAN": {"vacuum_step_hafnia_less_silica_eV": -2.716, "slab_gap_eV": 3.825, "highest_filled_state_shares": {"Si": 0.0, "O": 0.97, "Hf": 0.0, "Ga": 0.01, "Yb": 0.01}, "lowest_empty_state_shares": {"Si": 0.0, "O": 0.15, "Hf": 0.85, "Ga": 0.0, "Yb": 0.0}, "threshold_shift_V": 1.116, "largest_force_left_eV_per_angstrom": 0.23, "dopants": {"Ga": {"effective_coordination_number": 3.88, "oxygen_bond_angstrom": 1.86, "share_of_its_oxygens_on_Si": 0.54, "share_of_its_oxygens_on_Hf": 0.46}, "Yb": {"effective_coordination_number": 4.72, "oxygen_bond_angstrom": 2.152, "share_of_its_oxygens_on_Si": 0.35, "share_of_its_oxygens_on_Hf": 0.65}}, "Si_O_Si_bridges": 40, "oxygens_on_one_Si": 16, "O_O_bonds": 0}, "structure_from_the_learned_potentials": {"cell_angstrom": [10.5, 10.5, 29.0], "elements": "Si Si Si Si O Si O O O O O O O O Si O Si O O O O Si Si O Si O Si Si O Si O Si O O Si O O Si Si O Si O O O Si O Si O O O O O O O O Si O O O Si O O O O O O Si O O O Si O O O O Hf Hf Hf O O Hf O Hf O Hf O O Hf O O Hf Hf O O Hf Hf O O Hf Hf O O O O Hf O O Hf O Hf O O Hf O O O O O O O Hf O O O O Hf Hf O O O O O Hf Hf O O O O O O O O Hf Hf Ga O O O O Yb O Yb O O O O Ga O Yb O O Yb Ga Ga", "tags": "10110101010010101001100110010000001010010001110011011111001011010101111012222222211112211112212111111122111221212121221211121121221112221212222211111111111111111111", "positions_angstrom": [[5.179, 2.7, 12.527], [0.029, 0.477, 6.362], [2.517, 1.363, 12.86], [1.205, 1.135, 9.966], [0.359, 4.674, 5.723], [9.029, 2.473, 11.026], [9.82, 3.483, 7.745], [8.084, 1.194, 11.458], [0.684, 6.24, 7.932], [6.472, 2.093, 13.377], [0.181, 1.954, 5.71], [3.672, 9.9, 8.014], [10.183, 7.653, 10.074], [10.15, 7.222, 5.734], [4.573, 3.881, 9.704], [7.643, 7.976, 5.812], [10.289, 6.236, 9.294], [6.54, 6.491, 7.61], [8.519, 3.264, 5.442], [5.777, 10.447, 9.896], [1.493, 8.167, 12.318], [5.299, 6.483, 8.622], [2.772, 0.63, 7.413], [1.863, 2.636, 13.629], [7.207, 10.381, 10.759], [7.267, 3.893, 7.664], [9.726, 9.904, 8.883], [2.117, 5.28, 10.846], [4.418, 3.445, 8.113], [9.18, 8.419, 6.238], [9.658, 9.838, 5.563], [4.358, 3.107, 6.543], [4.987, 6.878, 5.531], [2.139, 1.494, 8.641], [9.116, 4.963, 13.038], [1.559, 10.446, 6.57], [2.184, 0.068, 13.73], [0.732, 6.16, 6.302], [6.57, 6.749, 6.022], [5.225, 7.993, 9.214], [3.713, 6.039, 6.194], [9.44, 8.628, 7.857], [3.912, 6.239, 7.798], [5.277, 2.939, 10.861], [4.53, 9.447, 9.412], [4.067, 7.609, 12.633], [8.556, 4.02, 8.619], [9.779, 0.637, 7.807], [4.738, 4.081, 13.208], [4.459, 8.831, 15.946], [2.232, 6.563, 5.801], [10.408, 2.064, 10.286], [5.404, 5.304, 9.727], [7.002, 9.529, 12.094], [8.143, 3.21, 9.914], [6.028, 8.26, 15.937], [7.074, 5.351, 5.371], [8.817, 5.601, 8.942], [9.315, 3.527, 12.213], [9.993, 3.36, 6.134], [0.603, 5.192, 10.274], [2.046, 1.211, 11.319], [3.708, 4.437, 5.846], [0.582, 10.126, 9.752], [3.584, 1.677, 6.454], [2.111, 5.17, 12.452], [7.146, 3.866, 6.04], [3.041, 4.133, 10.188], [3.433, 9.261, 10.615], [8.362, 9.907, 9.736], [2.978, 7.979, 11.529], [5.812, 2.971, 5.809], [0.683, 0.693, 19.833], [0.763, 6.665, 23.576], [7.766, 6.665, 23.569], [4.266, 0.046, 22.098], [6.015, 2.711, 23.199], [7.766, 0.048, 22.1], [6.016, 4.181, 21.806], [9.518, 6.71, 21.613], [9.515, 2.71, 23.205], [8.943, 1.603, 14.522], [7.786, 9.528, 17.973], [9.776, 9.15, 13.203], [0.955, 9.358, 17.382], [6.017, 6.709, 21.613], [9.516, 4.182, 21.815], [9.858, 2.061, 16.259], [2.448, 5.676, 17.854], [4.212, 5.529, 19.985], [1.709, 4.472, 14.238], [7.766, 5.296, 22.096], [7.762, 3.858, 23.626], [2.092, 3.218, 18.806], [0.766, 5.298, 22.101], [6.045, 1.434, 19.54], [7.984, 3.215, 16.271], [0.785, 5.61, 19.94], [0.774, 4.526, 18.003], [2.589, 1.455, 19.482], [6.144, 8.081, 17.614], [7.54, 2.751, 19.452], [2.512, 1.462, 21.616], [2.514, 9.434, 21.815], [9.307, 1.563, 19.504], [4.352, 8.017, 19.572], [2.636, 0.108, 17.985], [0.764, 0.048, 22.102], [6.017, 1.458, 21.616], [6.118, 6.771, 19.451], [2.512, 6.712, 21.618], [7.805, 5.61, 19.972], [4.266, 5.297, 22.097], [4.504, 2.502, 18.989], [4.267, 6.663, 23.572], [10.353, 5.002, 14.093], [9.515, 9.433, 21.81], [4.266, 3.856, 23.624], [4.268, 0.187, 19.995], [6.016, 9.43, 21.809], [4.304, 9.434, 18.169], [5.963, 0.152, 17.98], [9.869, 3.057, 18.288], [0.765, 1.416, 23.576], [7.772, 8.087, 19.485], [9.596, 7.09, 19.437], [2.515, 2.71, 23.202], [8.83, 0.778, 17.69], [7.764, 9.107, 23.626], [0.762, 9.108, 23.627], [7.694, 4.731, 13.792], [9.605, 5.771, 17.917], [2.492, 6.951, 19.475], [2.514, 7.961, 23.203], [4.266, 9.105, 23.626], [0.766, 3.858, 23.629], [3.158, 5.938, 15.035], [7.766, 1.416, 23.575], [0.882, 8.182, 19.419], [4.265, 1.414, 23.571], [2.516, 4.183, 21.813], [9.515, 1.461, 21.619], [6.016, 7.959, 23.199], [9.514, 7.96, 23.199], [10.115, 7.792, 11.879], [0.487, 0.442, 16.337], [4.113, 1.518, 12.776], [9.586, 8.612, 17.736], [1.361, 8.451, 15.494], [4.092, 4.386, 18.271], [7.219, 9.377, 15.717], [4.942, 6.064, 13.644], [2.702, 8.111, 17.624], [9.096, 6.346, 12.243], [2.723, 6.75, 10.488], [6.124, 6.94, 15.102], [2.984, 7.58, 15.818], [5.981, 5.34, 18.014], [7.907, 4.365, 18.057], [7.802, 0.169, 19.941], [0.822, 3.634, 16.164], [7.991, 10.3, 13.737], [7.616, 3.028, 14.457], [1.026, 9.251, 13.829]]}, "structure_after_r2SCAN": {"cell_angstrom": [10.5, 10.5, 29.0], "elements": "Si Si Si Si O Si O O O O O O O O Si O Si O O O O Si Si O Si O Si Si O Si O Si O O Si O O Si Si O Si O O O Si O Si O O O O O O O O Si O O O Si O O O O O O Si O O O Si O O O O Hf Hf Hf O O Hf O Hf O Hf O O Hf O O Hf Hf O O Hf Hf O O Hf Hf O O O O Hf O O Hf O Hf O O Hf O O O O O O O Hf O O O O Hf Hf O O O O O Hf Hf O O O O O O O O Hf Hf Ga O O O O Yb O Yb O O O O Ga O Yb O O Yb Ga Ga", "tags": "10110101010010101001100110010000001010010001110011011111001011010101111012222222211112211112212111111122111221212121221211121121221112221212222211111111111111111111", "positions_angstrom": [[5.158, 2.601, 12.484], [0.029, 0.477, 6.362], [2.515, 1.337, 12.816], [1.194, 1.138, 9.945], [0.359, 4.674, 5.723], [9.008, 2.448, 10.988], [9.82, 3.483, 7.745], [8.06, 1.16, 11.405], [0.684, 6.24, 7.932], [6.474, 1.972, 13.287], [0.181, 1.954, 5.71], [3.672, 9.9, 8.014], [10.16, 7.678, 10.02], [10.15, 7.222, 5.734], [4.561, 3.877, 9.685], [7.643, 7.976, 5.812], [10.279, 6.25, 9.274], [6.54, 6.491, 7.61], [8.519, 3.264, 5.442], [5.748, 10.481, 9.809], [1.399, 8.212, 12.225], [5.299, 6.483, 8.622], [2.772, 0.63, 7.413], [1.905, 2.649, 13.545], [7.161, 10.373, 10.664], [7.267, 3.893, 7.664], [9.726, 9.904, 8.883], [2.117, 5.306, 10.792], [4.418, 3.445, 8.113], [9.18, 8.419, 6.238], [9.658, 9.838, 5.563], [4.358, 3.107, 6.543], [4.987, 6.878, 5.531], [2.139, 1.494, 8.641], [9.073, 4.987, 12.936], [1.559, 10.446, 6.57], [2.138, 0.065, 13.7], [0.732, 6.16, 6.302], [6.57, 6.749, 6.022], [5.216, 7.987, 9.236], [3.713, 6.039, 6.194], [9.44, 8.628, 7.857], [3.912, 6.239, 7.798], [5.24, 2.915, 10.842], [4.512, 9.444, 9.394], [3.906, 7.652, 12.718], [8.556, 4.02, 8.619], [9.779, 0.637, 7.807], [4.737, 3.94, 13.252], [4.422, 8.838, 15.66], [2.232, 6.563, 5.801], [10.395, 2.062, 10.266], [5.397, 5.304, 9.744], [6.915, 9.499, 11.976], [8.115, 3.196, 9.897], [5.97, 8.23, 15.654], [7.074, 5.351, 5.371], [8.817, 5.601, 8.942], [9.277, 3.513, 12.173], [9.993, 3.36, 6.134], [0.588, 5.22, 10.276], [2.039, 1.214, 11.286], [3.708, 4.437, 5.846], [0.572, 10.127, 9.759], [3.584, 1.677, 6.454], [2.177, 5.184, 12.394], [7.146, 3.866, 6.04], [3.028, 4.149, 10.142], [3.432, 9.28, 10.618], [8.343, 9.9, 9.694], [2.906, 8.017, 11.515], [5.812, 2.971, 5.809], [0.63, 0.631, 19.508], [0.698, 6.635, 23.223], [7.702, 6.634, 23.216], [4.201, 0.016, 21.745], [5.951, 2.68, 22.846], [7.701, 0.018, 21.747], [5.951, 4.151, 21.453], [9.453, 6.679, 21.26], [9.45, 2.68, 22.852], [9.014, 1.603, 14.276], [7.735, 9.469, 17.666], [9.66, 9.189, 13.086], [0.926, 9.27, 17.123], [5.952, 6.678, 21.26], [9.452, 4.151, 21.462], [9.867, 1.992, 16.01], [2.362, 5.621, 17.562], [4.151, 5.468, 19.63], [1.684, 4.47, 14.133], [7.702, 5.266, 21.742], [7.697, 3.828, 23.273], [2.049, 3.179, 18.542], [0.701, 5.268, 21.748], [5.974, 1.387, 19.193], [8.001, 3.124, 16.054], [0.719, 5.568, 19.633], [0.71, 4.48, 17.764], [2.534, 1.403, 19.143], [6.073, 8.018, 17.322], [7.479, 2.674, 19.122], [2.448, 1.431, 21.263], [2.45, 9.404, 21.462], [9.239, 1.49, 19.176], [4.31, 7.972, 19.273], [2.581, 0.035, 17.682], [0.699, 0.018, 21.748], [5.953, 1.428, 21.262], [6.051, 6.719, 19.11], [2.447, 6.682, 21.264], [7.736, 5.565, 19.649], [4.201, 5.266, 21.744], [4.449, 2.422, 18.552], [4.203, 6.633, 23.218], [10.336, 5.045, 13.958], [9.45, 9.402, 21.456], [4.202, 3.825, 23.271], [4.212, 0.157, 19.664], [5.952, 9.4, 21.456], [4.254, 9.386, 17.864], [5.914, 0.083, 17.672], [9.831, 3.005, 18.046], [0.7, 1.385, 23.223], [7.704, 8.024, 19.161], [9.536, 7.06, 19.1], [2.451, 2.68, 22.848], [8.785, 0.708, 17.381], [7.699, 9.076, 23.273], [0.698, 9.078, 23.274], [7.63, 4.735, 13.658], [9.552, 5.719, 17.622], [2.466, 6.898, 19.144], [2.45, 7.93, 22.85], [4.202, 9.075, 23.272], [0.701, 3.828, 23.276], [3.181, 5.833, 14.908], [7.701, 1.385, 23.222], [0.846, 8.114, 19.091], [4.2, 1.383, 23.217], [2.451, 4.152, 21.459], [9.45, 1.431, 21.266], [5.951, 7.928, 22.846], [9.45, 7.929, 22.846], [10.026, 7.815, 11.808], [0.434, 0.343, 16.075], [4.118, 1.402, 12.73], [9.531, 8.561, 17.468], [1.287, 8.352, 15.279], [4.027, 4.33, 17.874], [7.172, 9.34, 15.485], [4.912, 5.969, 13.405], [2.698, 8.049, 17.33], [9.002, 6.36, 12.134], [2.732, 6.779, 10.464], [6.074, 6.912, 14.822], [2.977, 7.568, 15.47], [5.931, 5.275, 17.693], [7.863, 4.317, 17.781], [7.724, 0.115, 19.617], [0.799, 3.565, 15.952], [7.887, 10.38, 13.56], [7.646, 3.004, 14.246], [0.905, 9.311, 13.71]]}, "run_times": ["melt and quench of 2 cells with the learned potential PET-MAD, 64 runs (164 atoms): 2,583 to 5,877 s each on 4 vCPUs (AMD EPYC, Intel Xeon).", "r²SCAN relaxation in VASP, 128 runs (164 atoms): 961 to 6,635 s each on 16 vCPUs (AMD EPYC, Intel Xeon).", "HSE06 single point in VASP, 4 runs (164 atoms): 1,147 to 1,885 s each on 16 vCPUs (AMD EPYC, Intel Xeon)."]}